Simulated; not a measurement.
{"formula": "SrMgAu2", "space_group": "Pnma", "property": "Mössbauer parameters", "of": {"nucleus": "197Au"}, "method": {"name": "r²SCAN", "program": "dft", "known_error": "Those of linear gold(I) were 11 to 38% too small, and those of square-planar gold(III) up to 1.9 mm/s off, most of all where the measured one is near zero."}, "notes": ["Spin–orbit coupling is left out, which can move the gradients at and beside Au. In our tests it moved some heavy elements' by next to nothing, and Bi's in Bi₂Se₃ by over half.", "The line was fitted to shifts from −1.47 to +2.45 mm/s, so one outside that range may be further off."], "caution": "The crystal's structure or ground state is in some doubt; see the notes after the results.", "values": {"sites": {"Au1": {"isomer_shift_mm_per_s": null, "quadrupole_splitting_mm_per_s": 2.35, "Vzz_1e21_V_per_m2": 21.7, "asymmetry": 0.38, "Vzz_axis": "at 84° to its shortest bond (to Mg)"}, "Au2": {"isomer_shift_mm_per_s": null, "quadrupole_splitting_mm_per_s": 2.3, "Vzz_1e21_V_per_m2": 21.2, "asymmetry": 0.36, "Vzz_axis": "at 81° to its shortest bond (to Mg)"}}}, "structure": {"cell": {"a": 7.96, "b": 4.519, "c": 10.93}, "sites": [["Sr", "4c", 0.1492, 0.25, 0.1391], ["Mg", "4c", 0.4738, 0.25, 0.8974], ["Au", "4c", 0.1414, 0.25, 0.8161], ["Au", "4c", 0.2238, 0.25, 0.4365]], "relaxed_in": "r²SCAN", "starting_structure": "a guess, made by putting other elements into another crystal's structure, and relaxing or resizing it with learned potentials"}, "ground_state": {"method": "r²SCAN", "program": "dft", "energy_above_hull_meV_per_atom": 0, "magnetic_order": "none"}, "notes_on_the_results": {"notes": ["The parameters are for atoms at rest. Velocities are for the γ ray of 77.3 keV. The splitting has the sign of eQVzz, for the ground level's tabulated quadrupole moment Q of +547 mb (Stone, IAEA, INDC(NDS)-0833, 2021). A site's number counts its element's sites in the structure's order.", "At Au1 the isomer shift comes out as +5.95 mm/s.", "At Au2 the isomer shift comes out as +5.93 mm/s.", "By Löwdin's projections in the DFT code, Au1's d orbitals hold 9.76 electrons, and dxy + dx²−y² − (dxz + dyz)/2 − dz² is −0.01, with z along the axis of Vzz; Au2's d orbitals hold 9.78 electrons, and dxy + dx²−y² − (dxz + dyz)/2 − dz² is −0.01, with z along the axis of Vzz. These counts move charge from anions to cations, so they compare only between sites with like neighbours, and to about 0.03 electron. A positive imbalance makes Vzz more positive, but uneven p orbitals, which aren't counted, often outweigh it.", "The isomer shift is against a source in Pt, from the density at the nucleus by a straight line that is fitted to the measured shifts of 12 sites. It misses those by nearly a fifth of their range, so the shift isn't given as a value.", "The remaining notes are on the crystal's structure and ground state.", "Learned potentials relaxed some other structures of this formula and put them higher, and DFT didn't calculate them, so one may still be lower."]}, "run_times": {"this_property": ["r²SCAN single point with electric field gradients (16 atoms, 490 k-points): 2.0 min on 4 vCPUs (Intel Xeon).", "r²SCAN single point with electric field gradients on a coarser k-mesh as a check (16 atoms, 240 k-points): 52 s on 4 vCPUs (Intel Xeon).", "r²SCAN single point (16 atoms, 240 k-points): 31 s on 16 vCPUs (Intel Xeon).", "Together these used 20 vCPU-minutes."]}}